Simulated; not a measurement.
{"material": "amorphous SiO₂/largely crystalline HfO₂ with an oxide layer of 75% Ta and 25% Sr", "family": "dipole layers between amorphous silica and largely crystalline hafnia", "design": {"dopant": "Ta", "codopant": "Sr", "share": 25}, "added_cations_1e14_per_cm2": {"Sr": 1.81, "Ta": 5.44}, "method": "Learned potentials made this structure. NEP89 quenched the two films, and PET-MAD relaxed them, and then, with every mass set to 25 u, melted the middle of the stack at 5000 K, held it at 3200 K for 4.5 ps, cooled it to 1400 K in 9 ps and then to 100 K, and relaxed it. r²SCAN at 500 eV (PAW, Γ point, dipole correction) then relaxed it for up to 12 steps, towards 0.12 eV/Å. Atoms tagged 0 stayed where the potentials put them, and those tagged 2 moved as one body. The undoped stacks' and crystalline oxides' values were calculated beforehand in the DFT code, with the same PAW files. A threshold shift is the vacuum step of a blank, which is the same stack with a layer of HfO₂, less this stack's.", "check_against_measurements": "This method missed its check: for six elements, differences between mean shifts were 0.32 V off, where 0.25 was allowed and predicting no change gives 0.44. That supports a large change's direction, and not its size. The other quantities are unchecked. Measured with Sr alone, in other stacks: the most negative of five caps of unknown dose (Kirsch et al., Applied Physics Letters, 2008), whose shifts were 0.25 to 0.6 V in size (Sivasubramani et al., VLSI Symposium 2007).", "limits": "There is no silicon channel, gate metal or fixed charge, and the layer was put at the interface by hand. The potentials have no explicit long-range electrostatics. PET-MAD's energies favour large dipoles more than r²SCAN's do, so it probably exaggerates differences between layers. The slab's free faces can set its gap. The melt's height is fixed by an assumed volume for each oxide, which the added thickness mostly repeats.", "note": "This is one small glass. Its step scatters from glass to glass by 0.6 to 1.2 V, depending on the layer, so only the mean of many is a prediction. A state's shares are as the DFT code divides it among the atoms, and another division would give other shares.", "zero_of_the_shifts": "The blank only adds HfO₂ to HfO₂, which should shift nothing, yet its vacuum step lies 0.26 ± 0.05 V from that of the stack with no layer, for an unknown cause. So the zero of these shifts is unsure by about that much, and those from the blank were mostly more negative than the measured ones.", "threshold_shift_of_all_cells_V": {"mean": -0.465, "standard_error": 0.065, "cells": 127, "mean_from_the_stack_with_no_layer": -0.205}, "r2SCAN": {"vacuum_step_hafnia_less_silica_eV": -1.362, "slab_gap_eV": 4.289, "highest_filled_state_shares": {"O": 0.94, "Si": 0.0, "Hf": 0.05, "Ta": 0.0, "Sr": 0.0}, "lowest_empty_state_shares": {"O": 0.39, "Si": 0.0, "Hf": 0.61, "Ta": 0.0, "Sr": 0.0}, "threshold_shift_V": -0.544, "largest_force_left_eV_per_angstrom": 0.117, "dopants": {"Sr": {"effective_coordination_number": 7.23, "oxygen_bond_angstrom": 2.611, "share_of_its_oxygens_on_Si": 0.12, "share_of_its_oxygens_on_Hf": 0.94}, "Ta": {"effective_coordination_number": 4.79, "oxygen_bond_angstrom": 1.93, "share_of_its_oxygens_on_Si": 0.29, "share_of_its_oxygens_on_Hf": 0.64}}, "Si_O_Si_bridges": 42, "oxygens_on_one_Si": 11, "O_O_bonds": 0}, "structure_from_the_learned_potentials": {"cell_angstrom": [10.5, 10.5, 30.0], "elements": "O O O O O Si O Si O O O O Si O Si O Si O Si O O O O Si O Si Si Si O Si O O O Si O Si Si O Si Si O O Si O O Si O Si O O O O O O O Si Si O O O O Si O O O O O O Si O O Si O Hf O O O O Hf Hf O O Hf O O Hf O O Hf O Hf O O O O O Hf O Hf O O O O O O O Hf O O O Hf Hf Hf O O Hf O Hf Hf O O O Hf Hf Hf O O O O O O Hf Hf Hf O O Hf O O O O O O Hf O Ta O O Ta O O O O Sr O Ta O O Ta O O Sr O O O Ta O O Ta", "tags": "0001011101010110011000000001011011100000001011011100110001011111101111011222212112112211212122221211222212212112211212122211112221121112111112121111111111111111111111111", "positions_angstrom": [[1.98, 3.914, 8.104], [7.871, 2.614, 8.222], [5.545, 5.747, 6.726], [5.301, 8.211, 10.606], [4.013, 0.08, 6.146], [1.299, 1.646, 12.237], [3.333, 6.114, 9.66], [10.111, 2.21, 14.538], [9.98, 6.447, 5.344], [8.598, 1.36, 10.487], [4.756, 4.007, 8.494], [3.657, 1.888, 19.213], [0.583, 4.335, 8.834], [7.175, 9.811, 9.822], [4.017, 8.698, 11.427], [0.914, 9.46, 9.084], [7.845, 2.907, 6.607], [10.372, 1.886, 12.926], [2.039, 10.455, 9.684], [8.814, 4.104, 6.086], [8.344, 1.584, 5.772], [6.611, 7.559, 8.403], [1.002, 4.284, 5.691], [5.262, 9.753, 6.762], [1.362, 9.98, 6.57], [8.335, 0.04, 6.294], [10.143, 5.045, 6.185], [9.459, 7.875, 12.169], [5.351, 8.254, 6.139], [3.437, 6.355, 13.465], [2.2, 0.629, 13.178], [2.798, 0.661, 8.398], [8.727, 3.114, 14.666], [7.964, 10.469, 11.077], [4.328, 2.17, 12.938], [9.176, 7.733, 5.983], [5.084, 4.227, 6.924], [10.095, 8.07, 7.28], [2.203, 3.553, 6.516], [0.196, 9.522, 7.635], [6.27, 3.27, 6.356], [4.989, 9.603, 8.349], [3.798, 0.675, 13.294], [9.394, 0.018, 7.549], [8.99, 9.325, 11.629], [3.89, 4.706, 9.617], [2.123, 1.965, 6.211], [3.576, 3.479, 12.313], [9.111, 6.726, 11.064], [4.036, 3.62, 10.774], [6.756, 10.362, 6.633], [8.835, 9.25, 5.365], [3.474, 7.491, 12.313], [4.516, 9.989, 12.368], [10.26, 2.956, 9.007], [2.582, 0.539, 6.798], [6.294, 7.138, 6.856], [2.964, 9.438, 10.494], [7.734, 7.048, 6.175], [3.915, 4.869, 13.028], [8.505, 4.075, 10.464], [9.562, 5.146, 11.154], [9.668, 4.856, 12.735], [2.008, 3.106, 12.276], [1.385, 1.039, 10.725], [10.331, 5.324, 7.787], [9.011, 7.292, 13.705], [0.488, 5.006, 10.312], [8.762, 2.708, 9.581], [4.26, 6.889, 14.718], [3.7, 4.014, 6.108], [6.038, 8.788, 9.303], [7.161, 2.316, 19.102], [1.819, 7.353, 23.128], [5.317, 0.67, 24.656], [0.069, 0.983, 22.829], [5.316, 3.477, 24.593], [10.345, 4.549, 18.212], [8.82, 2.103, 23.123], [5.514, 1.12, 19.224], [7.05, 0.274, 12.394], [1.817, 0.67, 24.651], [3.41, 3.5, 20.507], [7.367, 0.23, 15.166], [5.32, 8.73, 24.602], [5.32, 7.354, 23.132], [7.219, 10.226, 19.026], [2.056, 10.096, 20.224], [3.57, 10.018, 24.227], [1.907, 7.606, 21.009], [0.071, 10.02, 24.225], [6.885, 5.388, 13.721], [3.568, 0.984, 22.835], [8.819, 5.918, 24.653], [5.314, 5.916, 24.655], [7.073, 8.762, 22.65], [1.727, 1.152, 18.865], [0.069, 6.236, 22.833], [8.847, 0.988, 19.397], [5.334, 7.542, 20.974], [1.817, 5.916, 24.649], [3.568, 6.237, 22.833], [1.815, 3.477, 24.588], [7.068, 6.238, 22.84], [5.207, 10.162, 20.565], [3.562, 3.506, 22.638], [0.066, 4.766, 24.218], [6.737, 7.798, 18.827], [0.068, 8.757, 22.647], [8.817, 2.339, 21.039], [10.486, 3.698, 20.427], [3.565, 4.767, 24.219], [5.318, 2.102, 23.126], [10.399, 10.15, 18.847], [1.634, 4.842, 20.405], [7.07, 10.02, 24.231], [5.318, 2.707, 20.956], [1.818, 2.102, 23.12], [7.157, 8.821, 20.552], [1.822, 8.728, 24.597], [8.818, 3.478, 24.592], [0.064, 3.508, 22.635], [2.005, 6.386, 19.16], [6.212, 6.783, 15.18], [0.062, 8.822, 20.45], [8.88, 10.097, 20.861], [7.067, 3.511, 22.64], [7.069, 0.988, 22.842], [8.82, 8.729, 24.605], [0.343, 7.476, 18.968], [7.795, 5.784, 16.004], [7.067, 4.768, 24.224], [7.244, 3.724, 20.554], [3.604, 8.901, 20.606], [8.893, 4.843, 20.471], [8.824, 0.671, 24.652], [10.367, 10.028, 16.718], [1.782, 2.355, 20.977], [3.9, 5.247, 19.556], [8.705, 8.718, 16.898], [0.867, 8.511, 15.619], [3.578, 8.76, 22.646], [1.808, 0.096, 17.201], [8.82, 7.356, 23.133], [6.488, 8.158, 13.528], [0.417, 7.188, 14.417], [0.724, 3.185, 15.23], [3.602, 7.793, 18.857], [6.261, 9.91, 13.917], [1.925, 6.175, 13.986], [5.303, 6.328, 17.057], [1.985, 2.98, 17.717], [5.385, 0.226, 17.456], [3.602, 9.043, 16.464], [6.52, 5.122, 19.331], [5.318, 6.485, 18.87], [4.508, 0.14, 14.648], [10.482, 2.159, 19.112], [7.228, 9.952, 16.977], [10.251, 5.699, 15.433], [10.205, 0.759, 15.206], [8.729, 6.378, 18.263], [2.1, 5.782, 17.21], [6.085, 8.704, 15.918], [8.67, 0.757, 17.299], [1.042, 4.261, 16.835], [8.806, 7.634, 20.918], [0.517, 8.0, 12.621], [8.553, 4.994, 14.382]]}, "structure_after_r2SCAN": {"cell_angstrom": [10.5, 10.5, 30.0], "elements": "O O O O O Si O Si O O O O Si O Si O Si O Si O O O O Si O Si Si Si O Si O O O Si O Si Si O Si Si O O Si O O Si O Si O O O O O O O Si Si O O O O Si O O O O O O Si O O Si O Hf O O O O Hf Hf O O Hf O O Hf O O Hf O Hf O O O O O Hf O Hf O O O O O O O Hf O O O Hf Hf Hf O O Hf O Hf Hf O O O Hf Hf Hf O O O O O O Hf Hf Hf O O Hf O O O O O O Hf O Ta O O Ta O O O O Sr O Ta O O Ta O O Sr O O O Ta O O Ta", "tags": "0001011101010110011000000001011011100000001011011100110001011111101111011222212112112211212122221211222212212112211212122211112221121112111112121111111111111111111111111", "positions_angstrom": [[1.98, 3.914, 8.104], [7.871, 2.614, 8.222], [5.545, 5.747, 6.726], [5.32, 8.2, 10.591], [4.013, 0.08, 6.146], [1.406, 1.682, 12.204], [3.346, 6.09, 9.718], [10.287, 2.295, 14.494], [9.98, 6.447, 5.344], [8.641, 1.345, 10.455], [4.756, 4.007, 8.494], [3.901, 2.045, 19.07], [0.583, 4.335, 8.834], [7.204, 9.798, 9.805], [4.051, 8.707, 11.415], [0.914, 9.46, 9.084], [7.845, 2.907, 6.607], [10.48, 1.965, 12.877], [2.052, 10.443, 9.679], [8.814, 4.104, 6.086], [8.344, 1.584, 5.772], [6.611, 7.559, 8.403], [1.002, 4.284, 5.691], [5.262, 9.753, 6.762], [1.362, 9.98, 6.57], [8.335, 0.04, 6.294], [10.143, 5.045, 6.185], [9.498, 7.866, 12.144], [5.351, 8.254, 6.139], [3.537, 6.364, 13.456], [2.298, 0.663, 13.151], [2.798, 0.661, 8.398], [8.883, 3.15, 14.691], [8.012, 10.459, 11.046], [4.448, 2.175, 12.956], [9.176, 7.733, 5.983], [5.084, 4.227, 6.924], [10.095, 8.07, 7.28], [2.203, 3.553, 6.516], [0.196, 9.522, 7.635], [6.27, 3.27, 6.356], [4.989, 9.603, 8.349], [3.895, 0.683, 13.276], [9.394, 0.018, 7.549], [9.043, 9.32, 11.603], [3.964, 4.709, 9.661], [2.123, 1.965, 6.211], [3.713, 3.487, 12.326], [9.115, 6.712, 11.057], [4.236, 3.641, 10.811], [6.756, 10.362, 6.633], [8.835, 9.25, 5.365], [3.517, 7.503, 12.312], [4.576, 9.995, 12.338], [10.26, 2.956, 9.007], [2.582, 0.539, 6.798], [6.294, 7.138, 6.856], [2.978, 9.431, 10.492], [7.734, 7.048, 6.175], [4.034, 4.872, 13.063], [8.529, 4.061, 10.492], [9.594, 5.142, 11.15], [9.78, 4.879, 12.731], [2.148, 3.126, 12.217], [1.437, 1.054, 10.705], [10.331, 5.324, 7.787], [9.094, 7.295, 13.695], [0.507, 5.006, 10.306], [8.77, 2.707, 9.579], [4.393, 6.927, 14.676], [3.7, 4.014, 6.108], [6.051, 8.794, 9.296], [7.404, 2.484, 18.951], [2.067, 7.53, 22.991], [5.565, 0.847, 24.519], [0.317, 1.16, 22.692], [5.564, 3.654, 24.457], [10.629, 4.707, 18.115], [9.068, 2.28, 22.986], [5.755, 1.278, 19.081], [7.106, 0.294, 12.352], [2.065, 0.847, 24.514], [3.655, 3.652, 20.374], [7.559, 0.264, 15.078], [5.568, 8.907, 24.465], [5.568, 7.531, 22.995], [7.454, 10.408, 18.94], [2.293, 10.27, 20.101], [3.818, 10.195, 24.09], [2.146, 7.77, 20.877], [0.319, 10.197, 24.088], [7.003, 5.37, 13.692], [3.816, 1.161, 22.699], [9.067, 6.094, 24.516], [5.562, 6.093, 24.518], [7.321, 8.939, 22.514], [1.98, 1.313, 18.706], [0.317, 6.413, 22.696], [9.091, 1.146, 19.263], [5.58, 7.704, 20.828], [2.065, 6.093, 24.512], [3.816, 6.414, 22.696], [2.063, 3.654, 24.451], [7.316, 6.415, 22.703], [5.433, 10.332, 20.438], [3.81, 3.683, 22.501], [0.314, 4.943, 24.081], [6.954, 8.018, 18.656], [0.316, 8.934, 22.51], [9.063, 2.498, 20.9], [10.738, 3.847, 20.291], [3.813, 4.944, 24.082], [5.566, 2.279, 22.99], [10.63, 10.298, 18.728], [1.886, 4.997, 20.297], [7.318, 10.197, 24.094], [5.57, 2.864, 20.819], [2.066, 2.279, 22.983], [7.403, 8.992, 20.422], [2.07, 8.905, 24.46], [9.065, 3.655, 24.455], [0.312, 3.685, 22.498], [2.238, 6.533, 19.049], [6.365, 6.842, 15.078], [0.305, 8.981, 20.317], [9.13, 10.265, 20.746], [7.315, 3.688, 22.504], [7.317, 1.164, 22.705], [9.068, 8.906, 24.468], [0.592, 7.64, 18.83], [7.923, 5.878, 15.956], [7.315, 4.944, 24.087], [7.49, 3.874, 20.417], [3.832, 9.085, 20.48], [9.144, 4.986, 20.33], [9.072, 0.848, 24.516], [10.593, 10.1, 16.627], [2.029, 2.516, 20.838], [4.14, 5.404, 19.438], [8.932, 8.797, 16.809], [1.049, 8.574, 15.518], [3.825, 8.937, 22.509], [2.045, 0.173, 17.099], [9.068, 7.533, 22.996], [6.602, 8.178, 13.416], [0.54, 7.233, 14.359], [0.91, 3.294, 15.131], [3.821, 7.954, 18.75], [6.378, 9.92, 13.9], [2.03, 6.168, 13.982], [5.48, 6.481, 16.988], [2.228, 3.132, 17.563], [5.608, 0.295, 17.364], [3.759, 9.02, 16.38], [6.779, 5.33, 19.25], [5.55, 6.666, 18.792], [4.624, 0.146, 14.621], [10.733, 2.307, 18.964], [7.444, 10.022, 16.898], [10.373, 5.77, 15.421], [10.441, 0.84, 15.138], [8.96, 6.515, 18.154], [2.343, 5.95, 17.089], [6.274, 8.782, 15.797], [8.875, 0.841, 17.176], [1.281, 4.431, 16.701], [9.043, 7.795, 20.766], [0.576, 7.977, 12.549], [8.673, 5.02, 14.37]]}, "run_times": ["melt and quench of 2 cells with the learned potential PET-MAD, 64 runs (169 atoms): 2,132 to 3,980 s each on 4 vCPUs (AMD EPYC, Intel Xeon).", "r²SCAN relaxation, 128 runs (169 atoms): 130 to 752 s each on 16 vCPUs (AMD EPYC, Intel Xeon).", "HSE06 single point, 4 runs (169 atoms): 419 to 652 s each on 16 vCPUs (AMD EPYC)."]}